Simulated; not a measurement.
{"formula": "Y8SiSe3S3", "space_group": "R-3m", "property": "Bader charges", "method": {"name": "r²SCAN, with Bader's analysis of the density", "program": "our DFT code", "known_error": "In our tests on over 100 crystals, our DFT code's and VASP's mean charges of an element differed by 0.01 e in the median, and by about 0.3 e at most, in perchlorates, where our DFT code's match a calculation with all the electrons."}, "notes": ["Sites are numbered by element in the order of the structure's list, and are given only where an element's atoms differ by 0.05 e or more.", "A Bader charge is not an oxidation state: in a salt it's usually smaller, and in an alloy it also counts how the atoms share the space.", "Our own script averages the atoms' charges, and gives any maximum of the density on a bond between two like atoms of a non-metal or metalloid to those atoms.", "Electrons between the atoms, as in an electride, count as an atom's unless the density has a maximum there."], "values": {"mean_charges_e": {"Y": 1.55, "Si": -2.19, "Se": -1.62, "S": -1.79}, "charges_of_unlike_sites_e": {"Y1": 1.76, "Y2": 1.48}, "mean_basin_volumes_Å3": {"Y": 18.7, "Si": 32.0, "Se": 32.0, "S": 27.9}}, "structure": {"cell": {"a": 7.955, "c": 19.773}, "sites": [["Y", "6c", 0, 0, 0.2574], ["Y", "18h", 0.1658, 0.8342, 0.5884], ["Si", "3a", 0, 0, 0], ["Se", "9d", 0.5, 0, 0.5], ["S", "9e", 0.5, 0, 0]], "relaxed_in": "r²SCAN", "starting_structure": "a calculated one from the Alexandria database"}, "ground_state": {"method": "r²SCAN", "program": "our DFT code", "energy_above_hull_meV_per_atom": 14, "magnetic_order": "none"}, "run_times": {"this_property": ["Our DFT code, r²SCAN single point with Bader charges (15 atoms, 320 k-points): 13 s on 16 vCPUs (AMD EPYC)."]}}